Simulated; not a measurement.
{"series": "Ir adatoms on Si(111), with different endings", "what_changes": "the surface's ending", "about": "These values are gathered from the members' own records, and the series may have further members that aren't given here. A pair of members is compared in the methods that have both. The methods disagree on it if two put it in opposite orders, each by more than any stated margin, and it's otherwise too close to tell if one is within that margin. Signs are counted likewise. A percentage is null where the mean size is within the margin. Agreement between methods doesn't show that they're right.", "quantities": [{"quantity": "adsorption energy, in eV", "methods_and_checks": ["Plane-wave PAW in the DFT code. Sites and paths were searched on a learned potential that was corrected to each member's first method, and were converged in every semilocal one, while any hybrid's values are single points. An adsorption energy is from the clean slab and the free atom, and is negative where the atom binds. Against 26 measured adsorption energies of metal atoms, nearly all on metals, r²SCAN+rVV10's median error is 26% (0.53 eV; always guessing the measured median gives 15%), and it binds too strongly in 21. That misses our mark of 10%."], "members": [{"member": "Si(111), with one CH₃ on each top Si atom", "note": "Its own record lists a doubt. The search's lowest site opens no bond of the surface's caps. A separate start, with the atom inside one of the surface's bonds to H, ended with one C–H bond open, 2.08 eV higher in r²SCAN+rVV10. That is only a local minimum, and other such structures, which can be far lower, weren't sought.", "r²SCAN+rVV10": -5.685, "rev-vdW-DF2": -5.736, "PBEsol": -6.803, "HSE06+D3(BJ)": -5.404}, {"member": "Si(111), with one Cl on each top Si atom", "note": "Its own record lists a doubt.", "r²SCAN+rVV10": -5.71, "rev-vdW-DF2": -5.787, "PBEsol": -6.843, "HSE06+D3(BJ)": -5.409}, {"member": "Si(111), with one F on each top Si atom", "note": "Its own record lists a doubt.", "r²SCAN+rVV10": -5.928, "rev-vdW-DF2": -5.971, "PBEsol": -7.016, "HSE06+D3(BJ)": -5.528}, {"member": "Si(111), with one H on each top Si atom", "note": "Its own record lists a doubt. The search's lowest site opens no bond of the surface's caps. A separate start, with the atom inside one of the surface's bonds to H, ended with one Si–H bond open, 1.10 eV higher in r²SCAN+rVV10. That is only a local minimum, and the search itself converged a lower one with such a bond open, 0.40 eV above its lowest site.", "r²SCAN+rVV10": -5.586, "rev-vdW-DF2": -5.697, "PBEsol": -6.705, "HSE06+D3(BJ)": -5.235}], "agreement": {"margin": 0.02, "all methods": {"on_each_member's_sign": {"agree": 4, "disagree": 0}, "on_each_pair's_order": {"agree": 5, "disagree": 0, "too_close_to_tell": 1}}, "rev-vdW-DF2 against r²SCAN+rVV10": {"on_each_member's_sign": {"agree": 4, "disagree": 0}, "on_each_pair's_order": {"agree": 6, "disagree": 0}, "mean_difference": -0.0705, "mean_absolute_difference_as_percent_of_the_mean_size": 1.2, "mean_absolute_difference_in_changes_between_members_as_percent_of_their_mean_size": 21.9}, "PBEsol against r²SCAN+rVV10": {"on_each_member's_sign": {"agree": 4, "disagree": 0}, "on_each_pair's_order": {"agree": 6, "disagree": 0}, "mean_difference": -1.11, "mean_absolute_difference_as_percent_of_the_mean_size": 19.5, "mean_absolute_difference_in_changes_between_members_as_percent_of_their_mean_size": 12.9}, "HSE06+D3(BJ) against r²SCAN+rVV10": {"on_each_member's_sign": {"agree": 4, "disagree": 0}, "on_each_pair's_order": {"agree": 5, "disagree": 0, "too_close_to_tell": 1}, "mean_difference": 0.333, "mean_absolute_difference_as_percent_of_the_mean_size": 5.8, "mean_absolute_difference_in_changes_between_members_as_percent_of_their_mean_size": 38.7}}}, {"quantity": "barrier for hopping, in the easiest direction, in eV", "methods_and_checks": ["Plane-wave PAW in the DFT code. Sites and paths were searched on a learned potential that was corrected to each member's first method, and were converged in every semilocal one, while any hybrid's values are single points. A barrier for hopping is the highest saddle on the lowest route that was found from the adatom's lowest site to a copy of it, less that site's energy. On flat faces, mostly of metals, r²SCAN+rVV10's barriers have a median error of 26% against 87 measurements, which misses our mark of 20%. Only 9 of them weren't on metals."], "members": [{"member": "Si(111), with one Cl on each top Si atom", "note": "Its own record lists a doubt.", "r²SCAN+rVV10": 0.387, "rev-vdW-DF2": 0.332, "PBEsol": 0.23, "HSE06": 0.435}, {"member": "Si(111), with one F on each top Si atom", "note": "Its own record lists a doubt.", "r²SCAN+rVV10": 0.538, "rev-vdW-DF2": 0.467, "PBEsol": 0.329, "HSE06": 0.594}], "agreement": {"margin": 0.02, "all methods": {"on_each_member's_sign": {"agree": 2, "disagree": 0}, "on_each_pair's_order": {"agree": 1, "disagree": 0}}, "rev-vdW-DF2 against r²SCAN+rVV10": {"on_each_member's_sign": {"agree": 2, "disagree": 0}, "on_each_pair's_order": {"agree": 1, "disagree": 0}, "mean_difference": -0.063, "mean_absolute_difference_as_percent_of_the_mean_size": 13.6, "mean_absolute_difference_in_changes_between_members_as_percent_of_their_mean_size": 10.6}, "PBEsol against r²SCAN+rVV10": {"on_each_member's_sign": {"agree": 2, "disagree": 0}, "on_each_pair's_order": {"agree": 1, "disagree": 0}, "mean_difference": -0.183, "mean_absolute_difference_as_percent_of_the_mean_size": 39.6, "mean_absolute_difference_in_changes_between_members_as_percent_of_their_mean_size": 34.4}, "HSE06 against r²SCAN+rVV10": {"on_each_member's_sign": {"agree": 2, "disagree": 0}, "on_each_pair's_order": {"agree": 1, "disagree": 0}, "mean_difference": 0.052, "mean_absolute_difference_as_percent_of_the_mean_size": 11.2, "mean_absolute_difference_in_changes_between_members_as_percent_of_their_mean_size": 5.3}}}]}